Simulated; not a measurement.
{"series": "Guests making the same hops into vacancies of amorphous Ru₇₀Ta₃₀, in which only the guest changes", "guest": "Bi", "host": "amorphous Ru₇₀Ta₃₀", "what": "One Bi atom on a site of Ru, hopping into a vacancy of that site's element beside it. A real glass needn't diffuse by vacancies, which can close up, above all when it's warm.", "method": "Plane-wave PAW DFT in our DFT code, in neutral cells at the host's own lattice, with a Gaussian smearing of 0.1 eV and no vibrational terms. r²SCAN relaxed the atoms to about 0.025 eV/Å, and ran climbing-image elastic bands to 0.06, at the one k-point (¼, ¼, ¼) and without the program's default test that a top has only one unstable direction. Its energies are single points with a search for lower electronic states, on a shifted 2×2×2 mesh, with a smooth cutoff centred on 510 eV, and are extrapolated to no smearing. PBEsol and RPBE have the same structures, scaled to the host's volume in that functional, with no relaxation or search of their own, so a very low barrier can come out negative. They start from r²SCAN's state, or for a foreign guest from V to Ni afresh, with a moment on it.", "search": "The learned potential PET-MAD-S 1.6 tried 24 random vacancies, each with up to three of its nearest like atoms. 16 stayed open at both ends of a hop with a barrier, and each took its easiest such hop. r²SCAN ran 12 of them for the host's own atom, and these are among those that it confirmed. So they aren't a fair sample of all its sites, and probably favour that atom over a guest. A guest starts from that atom's band. The potential also relaxed three bowed paths for it, and r²SCAN ran the lowest that went another way, if that was about as low. Other neighbours' hops, and the vacancy's way back round the guest, weren't tried.", "definitions": "The substitution energy is that of exchanging a host atom for the guest, with both elements as reservoirs. It and the binding count from any lower state to which the host relaxed once its atom was put back (host_settled_by_eV). A vacancy's formation energy is against its own element too. The binding is positive where the guest makes the vacancy cheaper to form. The barrier is the path's top over its start. The activation over the host's own atom is the guest's barrier, less that atom's on the same hop and less the binding. An element's reference is its crystal, relaxed in each functional: rhombohedral Bi; hexagonal close-packed Ru. A rate is (kT/h) exp(−barrier/kT), with that prefactor assumed, for a guest that is already at the start. It ignores the hop back, and so is no rate of diffusion. Neighbours lie within 0.45 Å of the sum of the two covalent radii. Charges and volumes are Bader's, and are null where the program warned of unstable basins at or beside the guest, and for Be, whose charges proved erratic. Moments are Hirshfeld's, and in a host that is otherwise no magnet a small one on the cell alone may be an artefact. atoms_near lists those within 3.6 Å of the guest, by their x, y and z from it in Å. band is at the one k-point, and gives each image's distance of the guest from its start in Å, and its energy in eV. Of the other bands, an unfinished one was usually stopped as too high, so its top is no saddle, and one to no well ends under 0.05 eV below its top. band's_warnings are the program's own codes. estimated_change_at_a_relaxed_volume_eV comes from the pressures and the bulk modulus, and isn't included in any value.", "lab_check": "This missed its check. In 14 cases in glasses of metals alone, changes between guests in the main method's mean activation over the host's own atom were set against those in measured activation energies of diffusion (Hahn et al., 1987; Dörner and Mehrer, 1991; Sharma et al., 1994; Faupel et al., 2003). They were off by a mean of 0.28 eV, or 99% of their measured size, and 3 of the 6 over 0.3 eV had the right sign. No barrier, binding, substitution energy or vacancy's energy was checked by itself.", "known_errors": "Sites differ, and one guest's barriers in one host scatter by a median 60% of their mean. A missed path leaves a barrier too high. Twice as many bowed paths from another seed moved 48 barriers by a mean of 0.000 eV (0.0% of their mean size). Going from the one k-point to the mesh moved 1309 barriers of voids and vacancies by a mean of 0.05 eV (5% of their mean size), and a 3×3×3 mesh then moved 16 voids' barriers by a mean of 0.02 eV (1% of their mean size). VASP's r²SCAN, on the same structures, differed from 23 barriers by a mean of 0.005 eV (0.5% of their mean size). The test of a top's order left 13 voids' barriers unchanged, 12 of them in metallic glasses. Three more, in trial cells of nitrides, gave no comparison, as the repeat found a lower start. No larger cell was tried.", "the_host": {"cells": "3 periodic cells with no surface, chosen from four or five for a low energy and no strong Bragg peak, though so small a cell can be partly ordered or demixed. Learned potentials quenched them from the melt (NEP89, under 1 GPa, at about 100 K/ps; PET-MAD-S 1.6 at about 60 K/ps). The learned PET-MAD-S 1.6 annealed each briefly and kept whichever of 460 or more local disturbances, swaps of unlike atoms among them, lowered it, and r²SCAN relaxed it to about zero stress. Such a glass can still settle further, and a deposited film can be more porous, less pure or crystalline.", "atoms_in_a_cell": {"Ru": 70, "Ta": 30}, "in_r²SCAN_without_spin": {"density_g_cm3": 13.65, "one_cell's_rough_bulk_modulus_GPa": 280, "states_at_the_Fermi_level_per_eV_and_atom": 0.82, "mean_Bader_charges_e": {"Ru": -0.55, "Ta": 1.28}}}, "over_the_hops": {"on_Ru_sites": {"substitution_energy_eV": {"count": 4, "mean": {"r²SCAN": 2.03, "PBEsol": 1.85, "RPBE": 2.0}, "r²SCAN's_range": [1.67, 2.28], "r²SCAN's_standard_error": 0.13, "methods'_agreement_beyond_0.05_eV": {"on_each_member's_sign": {"agree": 4, "disagree": 0}, "on_each_pair's_order": {"agree": 6, "disagree": 0}}}, "binding_to_the_vacancy_eV": {"count": 1, "mean": {"r²SCAN": 0.8, "PBEsol": 0.81, "RPBE": 0.76}, "methods'_agreement_beyond_0.05_eV": {"on_each_member's_sign": {"agree": 1, "disagree": 0}}}, "barrier_eV": {"count": 1, "mean": {"r²SCAN": 0.4, "PBEsol": 0.33, "RPBE": 0.3}, "methods'_agreement_beyond_0.05_eV": {"on_each_member's_sign": {"agree": 1, "disagree": 0}}}, "activation_over_the_host's_own_atom_eV": {"count": 1, "mean": {"r²SCAN": -1.13, "PBEsol": -1.06, "RPBE": -1.07}, "methods'_agreement_beyond_0.05_eV": {"on_each_member's_sign": {"agree": 1, "disagree": 0}}}}}, "hops": [{"hop": 1, "cell": 1, "between_sites_of": "Ru", "no_barrier": "The guest hardly rests at its start, as its path rises by under 0.05 eV, on the band or in the single points.", "no_binding": "The pair falls from its start with hardly any barrier, so that is no resting place.", "substitution_energy_eV": {"r²SCAN": 2.02, "PBEsol": 1.87, "RPBE": 1.98}, "barrier_of_the_host's_own_atom_eV": {"r²SCAN": 0.1, "PBEsol": 0.12, "RPBE": 0.08}, "vacancy's_formation_energy_with_no_guest_eV": {"r²SCAN": 2.26, "PBEsol": 2.39, "RPBE": 2.13}, "in_r²SCAN": {"with_no_vacancy": {"distance_from_the_site_Å": 0.7, "neighbours": {"Ru": {"count": 7, "shortest_Å": 2.63, "mean_Å": 2.83}, "Ta": {"count": 5, "shortest_Å": 2.88, "mean_Å": 3.14}}, "charge_e": 0.08, "volume_Å³": 19.4, "moment_μB": 0.0}, "at_the_start": {"neighbours": {"Ru": {"count": 5, "shortest_Å": 2.62, "mean_Å": 2.82}, "Ta": {"count": 5, "shortest_Å": 2.9, "mean_Å": 3.1}}, "charge_e": -0.04, "volume_Å³": 21.9, "moment_μB": 0.0, "atoms_near": "Ru 2.56 -0.40 -0.34; Ru -2.24 1.33 0.54; Ru -2.43 -0.21 -1.55; Ru -0.63 0.63 2.75; Ta -2.13 -1.68 1.04; Ta 1.51 2.47 -0.83; Ru -0.53 1.88 -2.32; Ta 0.29 -3.00 -0.79; Ta 2.12 1.30 1.97; Ta -0.46 -1.04 -3.11; Ru 2.08 0.59 -2.65"}}}, {"hop": 2, "cell": 1, "between_sites_of": "Ru", "barrier_eV": {"r²SCAN": 0.4, "PBEsol": 0.33, "RPBE": 0.3}, "end_over_start_eV": {"r²SCAN": 0.18, "PBEsol": 0.16, "RPBE": 0.15}, "substitution_energy_eV": {"r²SCAN": 1.67, "PBEsol": 1.45, "RPBE": 1.64}, "binding_to_the_vacancy_eV": {"r²SCAN": 0.8, "PBEsol": 0.81, "RPBE": 0.76}, "activation_over_the_host's_own_atom_eV": {"r²SCAN": -1.13, "PBEsol": -1.06, "RPBE": -1.07}, "barrier_of_the_host's_own_atom_eV": {"r²SCAN": 0.73, "PBEsol": 0.59, "RPBE": 0.6}, "vacancy's_formation_energy_with_no_guest_eV": {"r²SCAN": 1.23, "PBEsol": 1.34, "RPBE": 1.17}, "log10_of_the_hop's_rate_per_s": {"100 °C": {"r²SCAN": 7.5, "PBEsol": 8.5, "RPBE": 8.9, "spread": 1.4}, "400 °C": {"r²SCAN": 10.1, "PBEsol": 10.7, "RPBE": 10.9, "spread": 0.8}}, "in_r²SCAN": {"with_no_vacancy": {"distance_from_the_site_Å": 0.2, "neighbours": {"Ru": {"count": 9, "shortest_Å": 2.65, "mean_Å": 2.94}, "Ta": {"count": 4, "shortest_Å": 2.8, "mean_Å": 2.99}}, "charge_e": 0.04, "volume_Å³": 19.1, "moment_μB": 0.0}, "at_the_start": {"neighbours": {"Ru": {"count": 8, "shortest_Å": 2.73, "mean_Å": 2.95}, "Ta": {"count": 4, "shortest_Å": 2.78, "mean_Å": 3.0}}, "charge_e": 0.01, "volume_Å³": 20.8, "moment_μB": 0.0, "atoms_near": "Ru -1.08 1.79 1.76; Ta -2.30 -1.09 -1.13; Ta 1.59 1.67 1.65; Ru -0.75 0.44 -2.70; Ru 2.02 -1.71 1.05; Ru 1.96 -1.34 -1.62; Ru -2.22 -0.70 1.74; Ru 0.20 -2.95 -0.57; Ru 3.01 0.61 -0.23; Ta 1.57 1.49 -2.26; Ta -0.36 -2.47 2.11; Ru 0.17 -0.20 3.32"}, "at_the_top": {"neighbours": {"Ru": {"count": 6, "shortest_Å": 2.66, "mean_Å": 3.02}, "Ta": {"count": 4, "shortest_Å": 2.81, "mean_Å": 2.96}}, "charge_e": 0.06, "volume_Å³": 21.6, "moment_μB": 0.0, "atoms_near": "Ru -0.82 0.90 2.36; Ru -0.43 -0.54 -2.58; Ta 1.91 0.24 2.04; Ta -1.79 -2.15 -0.93; Ta 1.95 0.56 -2.22; Ru -2.93 0.43 0.80; Ta -2.44 1.22 -1.47; Ru -1.79 -1.69 1.92; Ru 2.07 -2.11 -1.46; Ru 2.18 2.44 -0.46; Ru 3.39 -0.23 -0.17; Ru 0.66 2.99 1.67; Ru -1.82 2.86 0.81; Ru -0.15 3.45 -0.90"}, "moving_most_across_the_top": "the guest", "at_the_end": {"neighbours": {"Ru": {"count": 7, "shortest_Å": 2.65, "mean_Å": 2.88}, "Ta": {"count": 4, "shortest_Å": 2.91, "mean_Å": 3.03}}, "charge_e": 0.06, "volume_Å³": 21.0, "moment_μB": 0.0}, "jump_Å": 1.79, "neighbours_left_behind": 7, "other_atoms_that_moved_over_1_Å": [], "band": [[0.0, 0.0], [0.0, 0.01], [0.1, 0.06], [0.1, 0.04], [0.2, 0.05], [0.4, 0.13], [0.7, 0.28], [1.0, 0.34], [1.2, 0.32], [1.6, 0.16], [1.8, 0.12]], "moved_with_spin": false, "rise_in_the_cell's_pressure_from_start_to_top_GPa": 0.18, "estimated_change_at_a_relaxed_volume_eV": {"barrier": 0.0}}}, {"hop": 3, "cell": 2, "between_sites_of": "Ru", "no_barrier": "The guest hardly rests at its start, as its path rises by under 0.05 eV, on the band or in the single points.", "no_binding": "The pair falls from its start with hardly any barrier, so that is no resting place.", "substitution_energy_eV": {"r²SCAN": 2.28, "PBEsol": 2.08, "RPBE": 2.25}, "barrier_of_the_host's_own_atom_eV": {"r²SCAN": 0.7, "PBEsol": 0.56, "RPBE": 0.57}, "vacancy's_formation_energy_with_no_guest_eV": {"r²SCAN": 2.41, "PBEsol": 2.62, "RPBE": 2.3}, "in_r²SCAN": {"with_no_vacancy": {"distance_from_the_site_Å": 0.1, "neighbours": {"Ru": {"count": 8, "shortest_Å": 2.62, "mean_Å": 2.71}, "Ta": {"count": 4, "shortest_Å": 2.81, "mean_Å": 3.21}}, "charge_e": 0.09, "volume_Å³": 18.1, "moment_μB": 0.0}, "at_the_start": {"neighbours": {"Ru": {"count": 8, "shortest_Å": 2.6, "mean_Å": 2.85}, "Ta": {"count": 3, "shortest_Å": 2.88, "mean_Å": 3.09}}, "charge_e": 0.13, "volume_Å³": 19.8, "moment_μB": 0.0, "atoms_near": "Ru -0.70 -2.05 -1.44; Ru -1.33 -0.58 2.18; Ru -0.14 2.18 1.61; Ru 1.55 -0.65 -2.23; Ru 1.38 -1.35 2.02; Ta 1.67 2.18 -0.88; Ta -0.88 0.87 -2.71; Ru 2.99 -0.15 0.05; Ru -0.86 2.84 -0.85; Ru 1.84 -2.61 -0.33; Ta -0.52 -3.22 0.99; Ru -2.73 2.04 0.82"}}}, {"hop": 4, "cell": 3, "between_sites_of": "Ru", "no_barrier": "From both sites the guest relaxed to within 1 Å of one place, so it makes no hop between them.", "no_binding": "The guest's places with and without the vacancy are 2.8 Å apart, so the difference between two sites would count as binding.", "doubts": ["At the start, the guest lies over 1 Å from its place in the hop of the host's own atom."], "substitution_energy_eV": {"r²SCAN": 2.16, "PBEsol": 1.99, "RPBE": 2.13}, "barrier_of_the_host's_own_atom_eV": {"r²SCAN": 0.39, "PBEsol": 0.33, "RPBE": 0.33}, "vacancy's_formation_energy_with_no_guest_eV": {"r²SCAN": 1.48, "PBEsol": 1.52, "RPBE": 1.36}, "in_r²SCAN": {"with_no_vacancy": {"distance_from_the_site_Å": 0.3, "neighbours": {"Ru": {"count": 7, "shortest_Å": 2.66, "mean_Å": 2.85}, "Ta": {"count": 5, "shortest_Å": 2.87, "mean_Å": 3.0}}, "charge_e": -0.04, "volume_Å³": 19.8, "moment_μB": 0.0}, "at_the_start": {"neighbours": {"Ru": {"count": 6, "shortest_Å": 2.67, "mean_Å": 2.88}, "Ta": {"count": 5, "shortest_Å": 2.9, "mean_Å": 3.03}}, "charge_e": -0.2, "volume_Å³": 21.6, "moment_μB": 0.0, "atoms_near": "Ru -0.06 -0.70 -2.58; Ru 1.51 -1.84 1.25; Ru 0.59 2.71 0.01; Ru -1.26 -2.05 1.40; Ta 2.50 1.14 0.91; Ta -2.44 -0.78 -1.38; Ta -1.41 2.12 -1.54; Ru 2.22 -1.51 -1.31; Ta -1.61 1.83 1.78; Ta 0.70 -0.28 3.27; Ru 0.26 -3.16 -1.09"}}}], "run_times": ["r²SCAN relaxations and elastic bands in our DFT code, for a hop into a vacancy, 3 runs (99 atoms): 30 to 74 s each on one H200.", "searches for lower electronic states, and single points in r²SCAN, PBEsol and RPBE, in our DFT code, 6 runs (99 to 100 atoms): 44 to 164 s each on one H200.", "a search for paths on the learned potential PET-MAD-S 1.6, 4 runs (99 atoms): 65 to 412 s each on 4 vCPUs (AMD EPYC).", "r²SCAN relaxations and elastic bands in our DFT code, for a hop into a vacancy, 5 runs (99 atoms): 23 to 52 s each on one H100.", "searches for lower electronic states, and single points in r²SCAN, PBEsol and RPBE, in our DFT code, 9 runs (99 to 100 atoms): 48 to 146 s each on one H100.", "r²SCAN relaxations in our DFT code, of a guest on the host's site, 4 runs (100 atoms): 360 to 436 s each on 8 vCPUs (AMD EPYC 9755, Intel Xeon 6975P-C).", "r²SCAN relaxation of an element's crystal in our DFT code, 2 runs (2 atoms): 12 to 18 s each on 8 vCPUs (AMD EPYC).", "PBEsol relaxation of an element's crystal in our DFT code, 2 runs (2 atoms): 9 to 12 s each on 8 vCPUs (AMD EPYC).", "RPBE relaxation of an element's crystal in our DFT code, 2 runs (2 atoms): 8 to 13 s each on 8 vCPUs (AMD EPYC)."]}